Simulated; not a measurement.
{"formula": "TbVO4", "space_group": "I4_1/amd", "property": "the elastic constants, and the bulk, shear and Young's moduli", "method": {"name": "small strains, starting from the crystal as relaxed in optB86b-vdW", "program": "VASP 6.6.1", "run_in": "optB86b-vdW", "as_run": ["VASP strained the relaxed crystal, in optB86b-vdW."], "in_general": "The cell is strained slightly along each independent direction, its atoms are relaxed, and the elastic constants are read from the stresses, in the ground state's own method and magnetic order. The moduli are Hill's means for a dense polycrystal at 0 K. They say how a perfect crystal gives at first, and nothing of when it yields or breaks. Our DFT code, VASP or ABINIT gives the forces and stresses, and our own scripts fit the constants to them. Outside our DFT code they also relax the atoms, and they correct VASP's stress for its cutoff.", "caveats": ["Our PAW files hold the 4f electrons of Tb in the core, as those of a trivalent ion, so its 4f moments and levels are left out unless a method treats that shell by name."]}, "notes": ["VASP strained the relaxed crystal, in optB86b-vdW."], "caution": "Some of these results are doubtful; see the notes after them.", "structure": {"origin_choice": 2, "cell": {"a": 7.166, "c": 6.299}, "sites": [["Tb", "4a", 0, 0.75, 0.125], ["V", "4b", 0, 0.25, 0.375], ["O", "16h", 0, 0.0659, 0.2011]], "relaxed_in": "optB86b-vdW", "starting_structure": "a measured one from the Crystallography Open Database"}, "values": {"bulk_modulus_in_GPa": 138, "shear_modulus_in_GPa": 50, "Young's_modulus_in_GPa": 134}, "notes_on_the_results": {"notes": ["Elastic constants in GPa (atoms relaxed under strains of about 1%, x along a and y in the plane of a and b): C₁₁ = 253, C₁₂ = 48.9, C₁₃ = 85.6, C₃₃ = 312, C₄₄ = 45.6, C₆₆ = 15.6.", "A polycrystal, by Hill's mean: bulk modulus 138 GPa, shear modulus 50.1 GPa, Young's modulus 134 GPa, Poisson's ratio 0.34. The crystal is so anisotropic that the mean is only a rough guide, since Reuss's and Voigt's bounds put the shear modulus between 38.9 and 61.2 GPa."]}, "run_times": {"this_calculation": ["The learned potential PET-OMat, finite-difference Hessian to precondition DFT's relaxation, 4 runs (12 atoms): 13 to 14 s each on 4 vCPUs (AMD EPYC), summing to 54 s.", "VASP, optB86b-vdW relaxation in a fixed cell for the elastic constants, 4 runs (12 atoms, 5×5×5 k-mesh): from 3.4 min (3 steps) to 8.5 min (4 steps) on 16 vCPUs, summing to 24 min.", "Together these used 6.4 vCPU-hours."]}}